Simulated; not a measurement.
{"formula": "LaCuZnP2", "space_group": "P3m1", "property": "Bader charges", "method": {"name": "r²SCAN, with Bader's analysis of the density", "program": "our DFT code", "known_error": "In our tests on over 100 crystals, our DFT code's and VASP's mean charges of an element differed by 0.01 e in the median, and by about 0.3 e at most, in perchlorates, where our DFT code's match a calculation with all the electrons."}, "notes": ["A Bader charge is not an oxidation state: in a salt it's usually smaller, and in an alloy it also counts how the atoms share the space.", "Our own script averages the atoms' charges, and gives any maximum of the density on a bond between two like atoms of a non-metal or metalloid to those atoms."], "caution": "The crystal's structure or ground state is in some doubt; see the notes after the results.", "structure": {"cell": {"a": 4.055, "c": 6.789}, "sites": [["La", "1a", 0, 0, 0], ["Cu", "1b", "1/3", "2/3", 0.349], ["Zn", "1c", "2/3", "1/3", 0.6084], ["P", "1b", "1/3", "2/3", 0.7153], ["P", "1c", "2/3", "1/3", 0.2556]], "relaxed_in": "r²SCAN", "starting_structure": "a calculated one from the Alexandria database"}, "values": {"mean_charges_e": {"La": 1.64, "Cu": 0.24, "Zn": 0.63, "P": -1.25}, "mean_basin_volumes_Å3": {"La": 20.9, "Cu": 14.4, "Zn": 13.8, "P": 23.8}}, "ground_state": {"method": "r²SCAN", "program": "our DFT code", "energy_above_hull_meV_per_atom": 0, "magnetic_order": "none"}, "notes_on_the_results": {"notes": ["The remaining notes are on the crystal's structure and ground state.", "In r²SCAN, a gap as narrow as this crystal's is often half the real one, or less."]}, "run_times": {"this_property": ["Our DFT code, r²SCAN single point with Bader charges (5 atoms, 450 k-points): 11 s on 4 vCPUs (AMD EPYC)."]}}